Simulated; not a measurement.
{"formula": "La2Cu3ZnGe4", "space_group": "P-4m2", "property": "optical response and colour of a metal", "method": {"name": "r²SCAN", "program": "dft", "known_error": "In our tests on 21 metals, its reflectance near 633 nm missed the measured one by 4 percentage points in the median, but by 19 to 28 in copper, TiN and AuAl₂, and in an earlier test by 38 in VN."}, "notes": ["The spectrum is that of independent particles, without local fields or spin–orbit coupling. The free electrons' damping isn't calculated, but taken as 0.1 eV. The transitions between bands are smeared by 0.1 eV, and their lifetimes, which would smooth peaks and dips, are left out.", "A reflectance is a flat surface's at normal incidence, and the colour is that of its mirror reflection in daylight. They and ε are means over polarisations. The film is free-standing and has that mean ε, and the sunlight is AM1.5G. The sphere is far smaller than the wavelength, and a value for a range is a mean over photon energy. The dip is the lowest clear local minimum from 390 to 750 nm, and its place is only rough.", "r²SCAN puts the filled d bands of Cu too high, so any transitions from them begin too low, in a true metal by some tenths of an eV. r²SCAN misplaces the f levels of La, so the transitions from or to them are unreliable.", "The lowest plasmon is taken as the first energy at which ε₁ rises through zero with an ε₂ under 2, or under 5 if that zero is sharp. The strongest peak of energy loss can lie far higher. Over 8 eV ε₁ often grazes zero, so the plasmon can be many eV wide, and another zero could have counted. Its energy hasn't been tested against measurement."], "structure": {"cell": {"a": 4.263, "c": 10.129}, "sites": [["La", "2g", 0, 0.5, 0.2514], ["Cu", "1a", 0, 0, 0], ["Cu", "2g", 0, 0.5, 0.6245], ["Zn", "1b", 0.5, 0.5, 0], ["Ge", "1c", 0.5, 0.5, 0.5], ["Ge", "1d", 0, 0, 0.5], ["Ge", "2g", 0, 0.5, 0.8639]], "relaxed_in": "r²SCAN", "starting_structure": "a calculated one from the Alexandria database"}, "values": {"unscreened_plasma_energy_of_free_electrons_eV": 4.03, "least_unscreened_plasma_energy_over_polarisations_eV": 3.26, "polarisation_of_plasmon_and_onset": "across c", "lowest_plasmon_eV": 14.41, "interband_onset_eV": null, "reflectance_percent": {"450 nm": 52, "550 nm": 52, "633 nm": 52, "650 nm": 51}, "permittivity_at_633_nm": {"ε1": 4.2, "ε2": 22}, "dip_in_reflectance": {"wavelength_nm": 740, "reflectance_percent": 47}, "interband_ε2": {"0.5 eV": 79, "0.75 eV": 40, "1 eV": 23, "1.25 eV": 16, "1.5 eV": 17, "2 eV": 21, "3 eV": 15, "5 eV": 8.2}, "colour_CIELAB": {"L*": 77, "a*": -1, "b*": 0, "C*": 1}, "sunlight_absorbed_by_an_opaque_piece_percent": 43, "daylight_through_a_10_nm_film_percent": 22, "width_of_hyperbolic_range_eV": 0.0, "absorption_of_a_small_sphere_in_water_um2_per_um3": {"400 to 700 nm": 13, "700 to 1350 nm": 6.8}, "mean_interband_ε2_from_800_to_2500_nm": 30}, "ground_state": {"method": "r²SCAN", "program": "dft", "energy_above_hull_meV_per_atom": 5, "magnetic_order": "none"}, "notes_on_the_results": {"notes": ["The free electrons' plasma energy is 4.03 eV (4.4 across c and 3.3 along c). The plasmon is given for light polarised across c, where the crystal conducts best. That polarisation's ε₁ first rises through zero at 1.53 eV, but with an ε₂ of 16 that is too damped to count as a plasmon. The lowest zero that is sharp, or has little loss, is the plasmon at 14.41 eV.", "Up to 8 eV, the mean ε₂ of the transitions between bands has a local peak of 21 at 2.0 eV. For light polarised across c, the ε₂ of the transitions between bands is already over 1 at 0.3 eV, the lowest energy that is looked at, so no onset is given. A clear window, in which it stays under 1 just above the plasmon, is looked for only where the plasmon lies under 5 eV.", "At 633 nm, depending on the polarisation, it reflects 53% across c and 50% along c, a contrast of 3 points.", "The absorption of a small sphere of it in water has no strong, clear peak between 0.5 and 5 eV, but rises to 64 μm² per μm³ by 5 eV. The sphere's plasmon needs ε₁ near −3.5 and a small ε₂.", "From 2.43 eV to 3.52 eV, ε₁ is negative for one polarisation and positive for another, and that is the widest of several such stretches. But to count as hyperbolic it has to be larger in size than ε₂ in both, and no such range is 0.05 eV wide. Within that stretch it comes nearest at 2.76 eV, where ε is −1.8 + 18i across c and 1.6 + 15i along c."]}, "run_times": {"this_property": ["r²SCAN single point with independent-particle optics (10 atoms, 294 k-points, 147-point k-mesh for the optics, 152 bands, k·p interpolation between the k-points): 1.8 min on 4 vCPUs (AMD EPYC)."]}}